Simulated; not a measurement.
{"subject": "A step of wet etching: the Si–Si bond of Si(OH)F–Si on an edge of a ten-atom cage cut from silicon and capped with H, as on a (100) face, attacked in water by OH⁻, with 3 further water molecules", "context": "The cluster is a free molecule that stands for one site of silicon, with no lattice to hold it. The etchant is met in TMAH, KOH and ammonia baths. Clusters and etchants are crossed systematically, so this needn't be a workable etch, and one step's rate isn't a film's etch rate.", "cluster_smiles": "O[Si:1]1(F)[SiH]2[SiH2][SiH]3[SiH2][SiH]([SiH2]2)[SiH2][SiH:2]1[SiH2]3", "etchant_smiles": "[OH-:3]", "numbered_atoms": "1 is the centre, 2 leaves it, and 3 or an atom like it attacks. Protons on N, O, S and halogens are free to move, so the names are of the starting forms.", "total_charge": -1, "method": {"search": "A learned potential (OrbMol-v2), with a correction for the solvent that we fitted to DFT, searched at random for the complexes, intermediates and saddles, with protons passing directly or by way of the other molecules. It kept only paths on which the named etchant breaks the named bond, though a water may bind the centre too, and which leave the cluster's other bonds whole. So an attack by another of the molecules, on another bond or on a capping group may be faster. Most of that search ran on a quicker network that we taught to copy the potential, which then refined the lowest. All structures are closed shells, so no path by way of radicals, or of the solid's own electrons and holes, was searched.", "structures_and_vibrations": "B3LYP-D4 in PySCF, in a C-PCM continuum of water with SMD's radii (but at least 2 Å for metals), then converged the lowest candidates, followed each saddle downhill to both its ends by relaxations in short steps, and gave the vibrations, by differences of its forces. Its basis is def2-SVP on H to F, and def2-TZVP on heavier atoms without the main groups' f functions, with diffuse functions on N, chalcogens and halogens. Every structure, vibration and energy here is from DFT or beyond. ", "energies": "Final energies are single points by PySCF, in the def2-TZVPD basis with density fitting, in SMD's continuum of water at 25 °C, with SMD18's radii for Br and I and at least 2 Å for each metal. Elements past Kr have def2's scalar-relativistic core potentials, and there is no other relativity, no spin–orbit coupling and no counterpoise correction. The second continuum is C-PCM, with 1.2 times the van der Waals radii (1.32 Å for H, and at least 2.4 Å for metals) and no surface tensions. The values in a vacuum are on the same structures. There most ions with two or more negative charges don't bind their last electrons, which only the basis holds in. CCSD(T) is a composite estimate of its basis limit in a vacuum, with ωB97M-V's solvation energy added: Hartree–Fock in quadruple zeta, MP2's correlation extrapolated from triple and quadruple zeta (both by PySCF), and Psi4's DLPNO-CCSD(T) less its local MP2 in triple zeta, with its normal cut-offs, but for a tight one on pairs and looser ones on triples. The bases are jun-cc-pV(n+d)Z for H, B to F and Al to Cl, cc-pwCVnZ for the d block, and aug-cc-pwCVnZ less its highest diffuse shell for the heavier p block, with core potentials from Cu on. The d block's outer cores and the heavier p block's d shells are correlated, and other cores are frozen. On 14 small reactions of ours, the local approximation was 0.014 eV (0.6% of their mean size) from canonical CCSD(T) on average, and at most 0.04 eV (3%), and bound every complex a little too weakly.", "charges_and_bond_orders": "Charges, Wiberg's bond orders (both in intrinsic atomic orbitals) and frontier levels are ωB97M-V's in SMD. Atoms are numbered by their lines in that point's own structure, and angles are in degrees.", "free_energies": "A free energy adds to each method's energy the zero-point and thermal terms of a rigid rotor and harmonic oscillator, with Grimme's free-rotor entropy for soft modes, at 1 mol/L. Each state is the lowest arrangement that was found for it, with no symmetry number or entropy of conformers, so values are for one bond. Changes of conformer and of hydrogen bonds, the moves of protons away from an intermediate's centre or within the reactants' and products' complexes, and a metal's uptake of water are all taken to be fast.", "barriers_and_rates": "The barrier is the largest rise in free energy along the path, from the separate reactants, their complex, or any intermediate that is reached before that rise's top. B3LYP-D4, with estimated thermal terms, judges which minima off the path are so reached. But where such a minimum seemed deep enough to raise the barrier, and its way in lay within about 30 kJ/mol of that top, ωB97M-V at 25 °C settles it for all methods. Every method's barrier is along the path that is lowest by ωB97M-V, which needn't be its own lowest. Rates are Eyring's, with no tunnelling or recrossing. The continuum is that of pure water at 25 °C at every temperature, which is a rough stand-in for a hot or concentrated bath, and its own entropy is counted in the energy. Bringing molecules together costs a gas's entropy here, so a barrier from the separate reactants probably grows too fast with temperature, by roughly 15 kJ/mol in 100 K, and these rates give no reliable activation energy."}, "known_errors": "These calculations missed their check against measurements, in every method. On 31 measured rates of molecules in water, ωB97M-V's barriers are 13 kJ/mol (17%) off on average, which is over a hundredfold in rate. It orders 49 of 53 clearly different pairs of molecules' rates rightly, but its differences are about as far off as the measured ones are large. Against 19 etch rates of Si, Ge and their compounds, each taken as one site's barrier, it's 27 kJ/mol (30%) off, and orders only 16 of 21 clear pairs rightly, so it doesn't predict selectivities. Its 22 activation energies are 30 kJ/mol (51%) too low on average. No molecule tested an oxidation, fluoride's attack on Si, or any bond of Si or Ge but Si–O, and nothing tested HfO₂, ZrO₂, a low-k film or any III–V compound but AlN. For Si–Si and Si–H bonds, ωB97M-V's barriers are 4 kJ/mol (5%) off on average against five etch rates of silicon, in baths with no oxidant. Water's own path also runs in such a bath, so a barrier above water's doesn't mean that this etchant slows the step. In our own tests, three new searches in place of the one, with an earlier and less thorough way of following them up, moved 102 barriers by 4 kJ/mol (6%) on average, 13 of them by over 10, and by at most 26. Converging and vibrating the structures again in a triple-zeta basis on every atom moved 21 smaller cases' barriers by 1.2 kJ/mol (1.4%) on average, and by at most 4. The forces leave out the grid's response. Adding it, on a finer grid, moved 34 structures' free energies by 0.3 kJ/mol on average (0.4% of a typical barrier), and by at most 3.", "separate_reactants": {"about": "The zero of every level is the cluster alone at 1 mol/L, and the etchant together with its waters at 1 mol/L, each in the continuum.", "cluster": {"centre": "Si2", "centre's_charge": 1.17, "centre's_neighbours": [{"atoms": "Si2–Si11", "group": "SiH(Si)(Si), which leaves", "length_ang": 2.345, "bond_order": 0.93, "charge": -0.03}, {"atoms": "Si2–O1", "group": "OH", "length_ang": 1.651, "bond_order": 0.8, "charge": -0.89, "hydrogen_bonds_accepted": 0, "angle_from_the_leaving_atom": 107}, {"atoms": "Si2–F3", "group": "F", "length_ang": 1.641, "bond_order": 0.6, "charge": -0.59, "hydrogen_bonds_accepted": 0, "angle_from_the_leaving_atom": 108}, {"atoms": "Si2–Si4", "group": "SiH(Si)(Si)", "length_ang": 2.351, "bond_order": 0.92, "charge": -0.05, "angle_from_the_leaving_atom": 113}], "highest_filled_eV": -9.118, "lowest_empty_eV": 0.292}, "etchant_with_its_waters": {"molecules": "OH⁻ + 3 H₂O", "highest_filled_eV": -9.85}}, "mechanism": "associative: the centre takes a new group, and the bond breaks afterwards", "lowest_path_found": [{"point": "the reactants' complex", "molecules": "Si₁₀H₁₄OF⁻ + 4 H₂O", "free_energy_at_25_C_kJ_per_mol": {"ωB97M-V": -31.1, "PBE0-D3(BJ)": -31.6, "r²SCAN-D4": -34.3, "LC-ωPBE-D3(BJ)": -26.3, "ωB97M-V in C-PCM": -29.4}, "energy_without_thermal_terms_by_ωB97M-V_kJ_per_mol": -98.6, "centre": "Si2", "centre's_charge": 1.18, "centre's_neighbours": [{"atoms": "Si2–Si11", "group": "SiH(Si)(Si), which leaves", "length_ang": 2.367, "bond_order": 0.88, "charge": -0.07}, {"atoms": "Si2–O1", "group": "O", "length_ang": 1.593, "bond_order": 0.98, "charge": -1.02, "hydrogen_bonds_accepted": 3, "angle_from_the_leaving_atom": 114}, {"atoms": "Si2–F3", "group": "F", "length_ang": 1.658, "bond_order": 0.57, "charge": -0.6, "hydrogen_bonds_accepted": 0, "angle_from_the_leaving_atom": 104}, {"atoms": "Si2–Si4", "group": "SiH(Si)(Si)", "length_ang": 2.366, "bond_order": 0.88, "charge": -0.06, "angle_from_the_leaving_atom": 110}], "imaginary_modes_counted_as_real_per_cm": ["20i"]}, {"point": "saddle 1", "what": "Between the two ends of its descents, Si2–O15 forms and H36 moves from O15 to O16.", "unstable_mode_per_cm": "99i", "that_mode_mostly_changes": ["Si2–O15"], "free_energy_at_25_C_kJ_per_mol": {"ωB97M-V": 28.1, "PBE0-D3(BJ)": 35.3, "r²SCAN-D4": 27.3, "LC-ωPBE-D3(BJ)": 35.3, "ωB97M-V in C-PCM": 23.6}, "energy_without_thermal_terms_by_ωB97M-V_kJ_per_mol": -44.0, "centre": "Si2", "centre's_charge": 1.17, "centre's_neighbours": [{"atoms": "Si2–Si11", "group": "SiH(Si)(Si), which leaves", "length_ang": 2.356, "bond_order": 0.9, "charge": -0.03}, {"atoms": "Si2–O1", "group": "OH", "length_ang": 1.649, "bond_order": 0.79, "charge": -0.91, "hydrogen_bonds_accepted": 0, "angle_from_the_leaving_atom": 123}, {"atoms": "Si2–F3", "group": "F", "length_ang": 1.693, "bond_order": 0.51, "charge": -0.63, "hydrogen_bonds_accepted": 0, "angle_from_the_leaving_atom": 97}, {"atoms": "Si2–Si4", "group": "SiH(Si)(Si)", "length_ang": 2.357, "bond_order": 0.9, "charge": -0.03, "angle_from_the_leaving_atom": 112}, {"atoms": "Si2–O15", "group": "OH₂", "length_ang": 2.337, "bond_order": 0.21, "charge": -0.77, "hydrogen_bonds_accepted": 0, "angle_from_the_leaving_atom": 83}], "other_changing_bonds": [{"atoms": "O15–H36", "length_ang": 1.046, "bond_order": 0.62}, {"atoms": "O16–H36", "length_ang": 1.483, "bond_order": 0.23}]}, {"point": "intermediate 1", "what": "an adduct", "molecules": "Si₁₀H₁₆O₂F⁻ + 3 H₂O", "free_energy_at_25_C_kJ_per_mol": {"ωB97M-V": -36.0, "PBE0-D3(BJ)": -26.4, "r²SCAN-D4": -30.7, "LC-ωPBE-D3(BJ)": -22.8, "ωB97M-V in C-PCM": -35.4}, "energy_without_thermal_terms_by_ωB97M-V_kJ_per_mol": -111.8, "centre": "Si2", "centre's_charge": 1.3, "centre's_neighbours": [{"atoms": "Si2–Si11", "group": "SiH(Si)(Si), which leaves", "length_ang": 2.465, "bond_order": 0.74, "charge": -0.11}, {"atoms": "Si2–O1", "group": "OH", "length_ang": 1.703, "bond_order": 0.67, "charge": -0.87, "hydrogen_bonds_accepted": 1, "angle_from_the_leaving_atom": 90}, {"atoms": "Si2–F3", "group": "F", "length_ang": 1.806, "bond_order": 0.4, "charge": -0.64, "hydrogen_bonds_accepted": 1, "angle_from_the_leaving_atom": 174}, {"atoms": "Si2–Si4", "group": "SiH(Si)(Si)", "length_ang": 2.376, "bond_order": 0.84, "charge": -0.07, "angle_from_the_leaving_atom": 99}, {"atoms": "Si2–O13", "group": "OH", "length_ang": 1.692, "bond_order": 0.7, "charge": -0.91, "hydrogen_bonds_accepted": 0, "angle_from_the_leaving_atom": 87}]}, {"point": "saddle 2", "what": "Between the two ends of its descents, Si2–Si11 breaks.", "unstable_mode_per_cm": "63i", "that_mode_mostly_changes": ["Si2–Si11"], "free_energy_at_25_C_kJ_per_mol": {"ωB97M-V": -28.6, "PBE0-D3(BJ)": -18.5, "r²SCAN-D4": -23.8, "LC-ωPBE-D3(BJ)": -4.9, "ωB97M-V in C-PCM": -37.8}, "energy_without_thermal_terms_by_ωB97M-V_kJ_per_mol": -99.1, "centre": "Si2", "centre's_charge": 1.49, "centre's_neighbours": [{"atoms": "Si2–Si11", "group": "SiH(Si)(Si), which leaves", "length_ang": 3.004, "bond_order": 0.32, "charge": -0.35}, {"atoms": "Si2–O1", "group": "OH", "length_ang": 1.668, "bond_order": 0.72, "charge": -0.9, "hydrogen_bonds_accepted": 0, "angle_from_the_leaving_atom": 84}, {"atoms": "Si2–F3", "group": "F", "length_ang": 1.679, "bond_order": 0.53, "charge": -0.63, "hydrogen_bonds_accepted": 0, "angle_from_the_leaving_atom": 176}, {"atoms": "Si2–Si4", "group": "SiH(Si)(Si)", "length_ang": 2.335, "bond_order": 0.89, "charge": -0.05, "angle_from_the_leaving_atom": 86}, {"atoms": "Si2–O13", "group": "OH", "length_ang": 1.66, "bond_order": 0.72, "charge": -0.9, "hydrogen_bonds_accepted": 1, "angle_from_the_leaving_atom": 81}], "other_imaginary_modes_counted_as_real_per_cm": ["6i"]}, {"point": "intermediate 2", "what": "an intermediate with the bond broken and a new group on the centre", "molecules": "Si₁₀H₁₆O₂F⁻ + 3 H₂O", "free_energy_at_25_C_kJ_per_mol": {"ωB97M-V": -46.0, "PBE0-D3(BJ)": -37.5, "r²SCAN-D4": -45.3, "LC-ωPBE-D3(BJ)": -18.1, "ωB97M-V in C-PCM": -53.8}, "energy_without_thermal_terms_by_ωB97M-V_kJ_per_mol": -118.4, "centre": "Si2", "centre's_charge": 1.62, "centre's_neighbours": [{"atoms": "Si2–Si11", "group": "SiH(Si)(Si), which leaves", "length_ang": 4.241, "bond_order": 0, "charge": -0.39}, {"atoms": "Si2–O1", "group": "OH", "length_ang": 1.626, "bond_order": 0.81, "charge": -0.94, "hydrogen_bonds_accepted": 0, "angle_from_the_leaving_atom": 149}, {"atoms": "Si2–F3", "group": "F", "length_ang": 1.631, "bond_order": 0.6, "charge": -0.59, "hydrogen_bonds_accepted": 0, "angle_from_the_leaving_atom": 98}, {"atoms": "Si2–Si4", "group": "SiH(Si)(Si)", "length_ang": 2.338, "bond_order": 0.89, "charge": -0.1, "angle_from_the_leaving_atom": 79}, {"atoms": "Si2–O14", "group": "OH", "length_ang": 1.64, "bond_order": 0.75, "charge": -0.9, "hydrogen_bonds_accepted": 1, "angle_from_the_leaving_atom": 42}]}, {"point": "saddle 3", "what": "Between the two ends of its descents, H33 moves from O14 to Si11.", "unstable_mode_per_cm": "1281i", "that_mode_mostly_changes": ["O14–H33", "Si11–H33"], "free_energy_at_25_C_kJ_per_mol": {"ωB97M-V": -30.3, "PBE0-D3(BJ)": -28.7, "r²SCAN-D4": -43.9, "LC-ωPBE-D3(BJ)": -9.3, "ωB97M-V in C-PCM": -36.5}, "energy_without_thermal_terms_by_ωB97M-V_kJ_per_mol": -91.2, "centre": "Si2", "centre's_charge": 1.61, "centre's_neighbours": [{"atoms": "Si2–Si11", "group": "SiH(Si)(Si), which leaves", "length_ang": 4.227, "bond_order": 0, "charge": -0.18}, {"atoms": "Si2–O1", "group": "OH", "length_ang": 1.642, "bond_order": 0.76, "charge": -0.94, "hydrogen_bonds_accepted": 0, "angle_from_the_leaving_atom": 127}, {"atoms": "Si2–F3", "group": "F", "length_ang": 1.64, "bond_order": 0.58, "charge": -0.6, "hydrogen_bonds_accepted": 0, "angle_from_the_leaving_atom": 127}, {"atoms": "Si2–Si4", "group": "SiH(Si)(Si)", "length_ang": 2.345, "bond_order": 0.86, "charge": -0.11, "angle_from_the_leaving_atom": 80}, {"atoms": "Si2–O14", "group": "OH", "length_ang": 1.603, "bond_order": 0.89, "charge": -0.99, "hydrogen_bonds_accepted": 1, "angle_from_the_leaving_atom": 37}], "other_changing_bonds": [{"atoms": "Si11–H33", "length_ang": 1.815, "bond_order": 0.58}, {"atoms": "O14–H33", "length_ang": 1.282, "bond_order": 0.34}]}, {"point": "the products' complex", "molecules": "Si₁₀H₁₆O₂F⁻ + 3 H₂O", "free_energy_at_25_C_kJ_per_mol": {"ωB97M-V": -116.5, "PBE0-D3(BJ)": -92.4, "r²SCAN-D4": -110.9, "LC-ωPBE-D3(BJ)": -97.6, "ωB97M-V in C-PCM": -118.4}, "energy_without_thermal_terms_by_ωB97M-V_kJ_per_mol": -180.9, "centre": "Si2", "centre's_charge": 1.59, "centre's_neighbours": [{"atoms": "Si2–Si11", "group": "SiH₂(Si)(Si), which leaves", "length_ang": 4.215, "bond_order": 0, "charge": 0.21}, {"atoms": "Si2–O1", "group": "OH", "length_ang": 1.647, "bond_order": 0.74, "charge": -0.94, "hydrogen_bonds_accepted": 0}, {"atoms": "Si2–F3", "group": "F", "length_ang": 1.655, "bond_order": 0.56, "charge": -0.61, "hydrogen_bonds_accepted": 0}, {"atoms": "Si2–Si4", "group": "SiH(Si)(Si)", "length_ang": 2.356, "bond_order": 0.85, "charge": -0.1}, {"atoms": "Si2–O14", "group": "O", "length_ang": 1.582, "bond_order": 1.0, "charge": -1.07, "hydrogen_bonds_accepted": 2}]}], "barrier": {"at_25_C_kJ_per_mol": {"ωB97M-V": 59.2, "PBE0-D3(BJ)": 67.0, "r²SCAN-D4": 61.7, "LC-ωPBE-D3(BJ)": 61.6, "ωB97M-V in C-PCM": 53.0}, "range_over_the_methods_kJ_per_mol": 14.0, "that_range_as_percent_of_ωB97M-V's_barrier": 24, "by_ωB97M-V_it_runs": "from the reactants' complex to saddle 1", "its_parts_by_ωB97M-V_kJ_per_mol": {"energy_in_a_vacuum": 22.8, "the_continuum": 31.9, "zero_point_energy": -3.6, "thermal_enthalpy": -6.2, "minus_T_times_entropy": 14.4}, "the_same_rise_by_the_structures'_B3LYP-D4_kJ_per_mol": 67.4}, "rates": [{"celsius": 25, "barrier_by_ωB97M-V_kJ_per_mol": 59.2, "log10_of_the_rate_per_second_with_1_mol_per_L_of_etchant": {"ωB97M-V": 2.4, "PBE0-D3(BJ)": 1.1, "r²SCAN-D4": 2.0, "LC-ωPBE-D3(BJ)": 2.0, "ωB97M-V in C-PCM": 3.5}, "log10_of_the_dilute_rate_constant_from_the_separate_reactants_by_ωB97M-V_L_per_mol_s": 7.9}, {"celsius": 80, "barrier_by_ωB97M-V_kJ_per_mol": 61.1, "log10_of_the_rate_per_second_with_1_mol_per_L_of_etchant": {"ωB97M-V": 3.8, "PBE0-D3(BJ)": 2.7, "r²SCAN-D4": 3.5, "LC-ωPBE-D3(BJ)": 3.5, "ωB97M-V in C-PCM": 4.7}}], "net_reaction": {"about": "That bond's reaction with the neutral reagent, between separate molecules in the continuum with no explicit water, each at 1 mol/L but for water, which is pure. Against eight measured equilibria, ωB97M-V's net reactions are 28 kJ/mol (109%) too favourable for the four in which HF replaces a borate's OH, and 6 (47%) off on average for the rest.", "smiles": "O + O[Si]1(F)[SiH]2[SiH2][SiH]3[SiH2][SiH]([SiH2]2)[SiH2][SiH]1[SiH2]3 >> O[Si](O)(F)[SiH]1[SiH2][SiH]2[SiH2][SiH2][SiH2][SiH]([SiH2]2)[SiH2]1", "free_energy_at_25_C_kJ_per_mol": {"ωB97M-V": -79.3, "PBE0-D3(BJ)": -57.9, "r²SCAN-D4": -75.4, "LC-ωPBE-D3(BJ)": -62.8, "CCSD(T)": -70.1, "ωB97M-V in C-PCM": -79.3}, "energy_without_thermal_terms_by_ωB97M-V_kJ_per_mol": -103.6}, "starts_in_the_search": 9699, "series": ["A bond on an edge of a ten-atom cage cut from silicon and capped with H, as on a (100) face, in which what changes is the centre's groups", "Si(OH)F–Si on an edge of a ten-atom cage cut from silicon and capped with H, as on a (100) face with each etchant"], "structures_ang": {"the separate cluster": ["O 1.305 3.374 -0.833", "Si 0.378 2.084 -1.282", "F -0.307 2.451 -2.728", "Si 1.627 0.115 -1.586", "Si 2.592 -0.420 0.487", "Si 0.909 -0.690 2.102", "Si -0.546 -2.404 1.425", "Si -1.532 -1.852 -0.633", "Si 0.149 -1.584 -2.251", "Si -2.754 0.138 -0.391", "Si -1.330 1.868 0.309", "Si -0.308 1.303 2.346", "H 2.168 3.522 -1.252", "H 2.679 0.344 -2.618", "H 3.526 0.664 0.897", "H 3.372 -1.682 0.364", "H 1.534 -1.048 3.409", "H 0.208 -3.681 1.294", "H -1.606 -2.597 2.453", "H -2.453 -2.946 -1.059", "H -0.456 -1.234 -3.565", "H 0.896 -2.862 -2.410", "H -3.392 0.508 -1.685", "H -3.831 -0.058 0.618", "H -2.070 3.157 0.424", "H -1.351 1.124 3.393", "H 0.595 2.406 2.774"], "the reactants' complex": ["O -1.583 -0.755 1.938", "Si -0.280 -1.248 1.164", "F 0.346 -2.591 1.906", "Si -0.707 -1.945 -1.056", "Si -1.286 -0.066 -2.337", "Si 0.468 1.494 -2.320", "Si 2.391 0.491 -3.218", "Si 2.992 -1.374 -1.925", "Si 1.224 -2.918 -1.966", "Si 3.415 -0.676 0.276", "Si 1.496 0.318 1.192", "Si 0.945 2.180 -0.126", "O -1.737 3.135 3.022", "O -3.886 -2.076 1.622", "O -2.908 1.451 1.222", "O -1.208 0.606 4.264", "H -2.148 2.607 2.292", "H -1.827 -2.931 -1.093", "H -1.579 -0.460 -3.744", "H -2.518 0.565 -1.783", "H 0.092 2.679 -3.146", "H 2.134 0.069 -4.624", "H 3.510 1.476 -3.238", "H 4.220 -2.002 -2.497", "H 0.989 -3.353 -3.372", "H 1.597 -4.128 -1.179", "H 3.822 -1.849 1.101", "H 4.556 0.283 0.270", "H 1.787 0.766 2.586", "H -0.220 2.906 0.447", "H 2.092 3.132 -0.161", "H -0.929 3.504 2.633", "H -4.398 -1.523 1.014", "H -3.024 -1.588 1.735", "H -2.401 0.615 1.429", "H -2.764 1.611 0.278", "H -1.342 0.068 3.441", "H -1.334 1.527 3.953"], "saddle 1": ["O -2.666 -1.186 1.238", "Si -1.067 -0.794 1.137", "F -0.574 -1.995 2.224", "Si -0.147 1.019 2.328", "Si 0.514 2.792 0.944", "Si 1.925 1.998 -0.755", "Si 3.845 1.127 0.281", "Si 3.245 -0.658 1.684", "Si 1.801 0.180 3.338", "Si 2.250 -2.318 0.350", "Si 0.301 -1.475 -0.656", "Si 0.973 0.286 -2.048", "O -2.409 -2.143 -3.638", "O -4.689 -0.353 -0.353", "O -1.741 0.869 -0.361", "O -3.084 0.029 -2.331", "H -3.356 -0.801 0.636", "H -1.080 1.514 3.385", "H -0.648 3.532 0.382", "H 1.300 3.772 1.751", "H 2.327 3.131 -1.642", "H 4.812 0.658 -0.752", "H 4.521 2.192 1.076", "H 4.475 -1.208 2.328", "H 1.478 -0.885 4.328", "H 2.527 1.258 4.072", "H 1.952 -3.525 1.170", "H 3.245 -2.724 -0.685", "H -0.333 -2.564 -1.460", "H -0.129 0.803 -2.900", "H 2.038 -0.211 -2.969", "H -1.651 -2.500 -3.152", "H -4.151 -0.205 -1.208", "H -5.253 -1.121 -0.527", "H -2.334 1.508 0.060", "H -2.265 0.541 -1.205", "H -2.657 -1.298 -3.137", "H -3.297 0.756 -2.932"], "intermediate 1": ["O 0.298 2.563 -1.223", "Si 1.146 1.085 -1.230", "F 1.049 1.103 -3.034", "Si 0.010 -1.000 -1.314", "Si -1.876 -1.280 0.059", "Si -1.365 -1.067 2.334", "Si 0.170 -2.752 2.889", "Si 2.112 -2.487 1.599", "Si 1.531 -2.673 -0.666", "Si 2.967 -0.345 2.024", "Si 1.457 1.260 1.209", "Si -0.386 1.037 2.649", "O 2.832 1.077 -1.369", "O -3.363 1.561 -2.529", "O -2.286 2.840 -0.358", "O -1.298 1.565 -4.411", "H 3.141 1.018 -2.287", "H -0.444 -1.375 -2.691", "H -2.951 -0.313 -0.301", "H -2.434 -2.643 -0.189", "H -2.605 -1.226 3.152", "H -0.440 -4.091 2.648", "H 0.510 -2.677 4.339", "H 3.095 -3.553 1.962", "H 2.766 -2.587 -1.499", "H 0.949 -4.027 -0.905", "H 4.299 -0.221 1.363", "H 3.217 -0.231 3.493", "H 2.070 2.582 1.583", "H -1.430 2.073 2.383", "H -0.008 1.195 4.085", "H 0.088 2.884 -2.116", "H -3.566 0.650 -2.269", "H -3.019 1.985 -1.703", "H -2.431 2.445 0.515", "H -1.324 2.716 -0.541", "H -2.006 1.544 -3.729", "H -0.473 1.367 -3.924"], "saddle 2": ["O 1.499 -2.597 0.302", "Si 0.840 -1.328 1.160", "F 1.371 -1.913 2.642", "Si 1.908 0.747 1.246", "Si 0.345 2.480 1.524", "Si -0.673 3.152 -0.475", "Si 1.048 3.852 -1.908", "Si 2.389 2.016 -2.485", "Si 3.376 1.138 -0.547", "Si 1.038 0.305 -3.343", "Si -0.223 -0.454 -1.511", "Si -1.786 1.292 -1.367", "O -0.788 -1.396 1.478", "O -1.724 -2.515 3.744", "O -3.374 -4.137 2.263", "O -2.925 -2.448 0.155", "H 1.389 -2.529 -0.657", "H 2.767 0.802 2.477", "H 1.059 3.640 2.135", "H -0.685 2.046 2.512", "H -1.579 4.308 -0.195", "H 0.470 4.451 -3.146", "H 1.862 4.919 -1.254", "H 3.471 2.465 -3.413", "H 4.069 -0.140 -0.885", "H 4.431 2.071 -0.048", "H 0.315 0.816 -4.551", "H 1.964 -0.752 -3.858", "H -1.069 -1.534 -2.162", "H -2.894 0.970 -0.415", "H -2.470 1.718 -2.630", "H -1.044 -1.773 2.366", "H -1.060 -3.039 4.218", "H -2.311 -3.178 3.301", "H -2.995 -5.012 2.090", "H -3.242 -3.628 1.423", "H -2.659 -2.787 -0.713", "H -2.111 -2.028 0.527"], "intermediate 2": ["O -1.981 1.725 2.977", "Si -1.949 1.398 1.385", "F -3.170 2.296 0.785", "Si 0.046 2.032 0.343", "Si -0.264 2.702 -1.896", "Si 0.381 1.183 -3.566", "Si 2.434 0.225 -2.966", "Si 2.096 -1.079 -1.047", "Si 1.714 0.414 0.721", "Si 0.319 -2.581 -1.376", "Si -1.726 -1.470 -1.732", "Si -1.223 -0.512 -3.819", "O 0.155 1.273 4.459", "O -2.362 -0.172 1.150", "O 0.398 -1.426 4.529", "O -1.136 -2.310 2.452", "H 0.942 1.641 4.029", "H 0.471 3.260 1.083", "H -1.694 3.086 -2.076", "H 0.534 3.952 -2.063", "H 0.558 1.983 -4.817", "H 3.469 1.272 -2.718", "H 2.933 -0.626 -4.085", "H 3.366 -1.798 -0.718", "H 1.388 -0.322 1.973", "H 2.981 1.159 0.981", "H 0.274 -3.401 -0.118", "H 0.808 -3.544 -2.418", "H -2.533 -2.664 -2.220", "H -0.702 -1.415 -4.899", "H -2.420 0.149 -4.432", "H -1.165 1.555 3.536", "H -2.241 -0.531 0.203", "H 0.302 0.290 4.476", "H 1.311 -1.705 4.360", "H -0.121 -1.767 3.756", "H -0.620 -2.732 1.747", "H -1.570 -1.542 2.017"], "saddle 3": ["O -1.304 1.706 3.140", "Si -1.541 1.767 1.516", "F -2.507 3.086 1.383", "Si 0.428 2.378 0.399", "Si 0.080 2.837 -1.886", "Si 0.647 1.142 -3.411", "Si 2.750 0.270 -2.852", "Si 2.611 -0.748 -0.743", "Si 2.264 0.967 0.817", "Si 0.909 -2.364 -0.734", "Si -1.197 -1.433 -1.223", "Si -0.923 -0.601 -3.407", "O 0.089 -0.348 4.147", "O -2.317 0.498 0.918", "O -0.894 -2.599 2.972", "O -3.308 -1.498 2.386", "H -0.215 -1.187 3.711", "H 0.806 3.691 1.010", "H -1.347 3.227 -2.080", "H 0.899 4.038 -2.223", "H 0.725 1.782 -4.760", "H 3.783 1.345 -2.834", "H 3.166 -0.728 -3.879", "H 3.927 -1.377 -0.415", "H 2.158 0.406 2.194", "H 3.483 1.829 0.805", "H 0.914 -2.991 0.626", "H 1.346 -3.450 -1.665", "H -2.066 -2.657 -1.416", "H -0.467 -1.605 -4.418", "H -2.206 -0.047 -3.937", "H -0.789 0.936 3.511", "H -1.810 -0.246 0.006", "H 1.009 -0.237 3.860", "H -1.793 -2.274 2.705", "H -0.430 -2.784 2.141", "H -3.884 -2.006 1.796", "H -2.997 -0.722 1.840"], "the products' complex": ["O 1.520 -2.136 0.428", "Si 0.026 -2.347 1.086", "F -0.154 -3.992 1.079", "Si -1.571 -1.711 -0.524", "Si -0.542 -1.840 -2.628", "Si 0.617 0.124 -3.174", "Si -1.043 1.762 -3.430", "Si -1.957 2.252 -1.326", "Si -2.711 0.327 -0.194", "Si -0.270 3.291 -0.074", "Si 1.292 1.614 0.400", "Si 2.221 0.830 -1.608", "O -2.572 -1.394 3.588", "O -0.170 -1.793 2.555", "O 3.438 -0.957 1.938", "O 1.607 -0.402 3.856", "H 2.236 -1.712 0.970", "H -2.658 -2.739 -0.510", "H -1.556 -2.043 -3.704", "H 0.371 -3.017 -2.658", "H 1.314 -0.074 -4.480", "H -2.094 1.253 -4.355", "H -0.485 3.011 -4.020", "H -3.122 3.172 -1.480", "H -2.764 0.643 1.263", "H -4.120 0.101 -0.630", "H 0.349 4.400 -0.851", "H -0.828 3.862 1.184", "H 0.540 0.538 1.088", "H 3.224 -0.241 -1.365", "H 2.943 1.981 -2.226", "H -1.669 -1.541 3.177", "H 1.332 0.526 3.816", "H 2.369 2.088 1.312", "H 2.860 -0.703 2.706", "H -2.919 -0.611 3.136", "H 4.059 -1.611 2.293", "H 0.889 -0.915 3.361"]}, "run_times": ["search by a learned potential (OrbMol-v2) plus a model of solvation (38 atoms): 1,065 s on 32 vCPUs (AMD EPYC).", "convergence of saddles, with the descents to their ends, by B3LYP-D4 in C-PCM water, in PySCF, 3 runs (38 atoms): 1,851 to 3,329 s each on 32 vCPUs (AMD EPYC, Intel Xeon).", "relaxation of the lowest candidates by B3LYP-D4 in C-PCM water, in PySCF, 4 runs (38 atoms): 1,174 to 1,533 s each on 32 vCPUs (AMD EPYC, Intel Xeon).", "vibrations by B3LYP-D4 in C-PCM water, in PySCF, 16 runs (27 to 38 atoms): 934 to 2,210 s each on 32 vCPUs (AMD EPYC, Intel Xeon).", "search by a learned potential (OrbMol-v2) plus a model of solvation, 3 runs (11 to 30 atoms): 46 to 809 s each on 16 vCPUs (AMD EPYC, Intel Xeon).", "relaxation of the lowest candidates by B3LYP-D4 in C-PCM water, in PySCF, 2 runs (27 to 30 atoms): 264 to 910 s each on 16 vCPUs (AMD EPYC).", "relaxation of the lowest candidates by B3LYP-D4 in C-PCM water, in PySCF, 2 runs (3 to 11 atoms): 17 to 108 s each on 4 vCPUs (AMD EPYC).", "vibrations by B3LYP-D4 in C-PCM water, in PySCF, 2 runs (3 to 11 atoms): 7 to 101 s each on 4 vCPUs (AMD EPYC).", "search by a learned potential (OrbMol-v2) plus a model of solvation (3 atoms): 10 s on 4 vCPUs (AMD EPYC).", "def2-TZVPD single points in PySCF, in four functionals in SMD water, and in ωB97M-V also in C-PCM and a vacuum, 7 runs (38 atoms): 850 to 1,119 s each on 16 vCPUs (AMD EPYC, Intel Xeon).", "def2-TZVPD single points in PySCF, in four functionals in SMD water, and in ωB97M-V also in C-PCM and a vacuum, 2 runs (27 to 30 atoms): 542 to 991 s each on 8 vCPUs (AMD EPYC).", "def2-TZVPD single points in PySCF, in four functionals in SMD water, and in ωB97M-V also in C-PCM and a vacuum, 2 runs (3 to 11 atoms): 18 to 74 s each on 4 vCPUs (AMD EPYC)."]}